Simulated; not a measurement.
{"formula": "C4H10N14O3", "space_group": "P-1", "property": "orbital make-up of the electronic states", "method": {"name": "r²SCAN+rVV10, with Löwdin's projections of the states", "program": "our DFT code", "known_error": "In our tests on 61 crystals, our DFT code and VASP agreed within 0.05 eV on a centre and 1 point on a share nine times in ten, but another choice of orbitals often changes a share by 10 to 60% of itself, and typically moves a centre by 0.1 eV, or by 0.3 for an early metal's d and 0.7 for a metal's p."}, "notes": ["Our DFT code projects the states on free atoms' orbitals, made orthogonal by Löwdin's method, and our own script averages over energy, so counts and shares are approximate.", "A shell's centre is the mean energy of the middle 80% of its filled states, over all its element's atoms, and its marks are the means around their 10% and 90% points. Its count includes its share of the bonds, so a formally empty shell has one too.", "Energies are from the valence-band top, and states are counted down to −12 eV. A shell may have gaps between its marks, so its centre is a mean and needn't be a level. Weight in a distant band can pull a mark far out, and the centre too.", "The shares of the highest filled and the lowest empty state are means over any states that are degenerate with them. Those within 0.3 eV can differ, since a flatter band nearby can outweigh that state.", "The rest of the states lies in shells that aren't named, such as most elements' outer s, or in no orbital, as between the atoms.", "The remaining notes are on the crystal's structure and ground state.", "In a crystal of molecules, the gap in r²SCAN+rVV10 was typically 35 to 45% narrower than by G₀W₀ in our tests."], "caution": "Some of these results are doubtful; see the notes after them.", "values": {"filled_shells": {"C 2p": {"electrons_per_atom": 2.2, "centre_eV": -5.94, "lower_mark_eV": -10.6, "upper_mark_eV": -1.4}, "H 1s": {"electrons_per_atom": 0.4, "centre_eV": -7.34, "lower_mark_eV": -9.2, "upper_mark_eV": -4.2}, "O 2p": {"electrons_per_atom": 4.2, "centre_eV": -3.82, "lower_mark_eV": -8.4, "upper_mark_eV": -0.3}, "N 2p": {"electrons_per_atom": 3.2, "centre_eV": -5.16, "lower_mark_eV": -9.6, "upper_mark_eV": -1.3}}, "shares_within_0.3_eV_of_the_valence_band_top_percent": {"O 2p": 52, "N 2p": 35, "C 2p": 12, "the rest": 2}, "shares_within_0.3_eV_of_the_conduction_band_bottom_percent": {"N 2p": 62, "C 2p": 18, "O 2p": 17, "the rest": 3}, "shares_of_the_highest_filled_state_percent": {"O 2p": 50, "N 2p": 37, "C 2p": 10, "H 1s": 1, "the rest": 2}, "shares_of_the_lowest_empty_state_percent": {"N 2p": 61, "C 2p": 18, "O 2p": 17, "the rest": 3}}, "structure": {"cell": {"a": 3.626, "b": 10.913, "c": 14.236, "alpha": 96.76, "beta": 94.29, "gamma": 98.22}, "sites": [["C", "2i", 0.0467, 0.0497, 0.2803], ["C", "2i", 0.2079, 0.0899, 0.1982], ["C", "2i", 0.3334, 0.2159, 0.1814], ["C", "2i", 0.3363, 0.334, 0.2391], ["H", "2i", 0.013, 0.6791, 0.9938], ["H", "2i", 0.0799, 0.5846, 0.452], ["H", "2i", 0.1401, 0.4262, 0.8758], ["H", "2i", 0.1112, 0.2834, 0.8115], ["H", "2i", 0.1301, 0.6718, 0.5564], ["H", "2i", 0.1082, 0.8102, 0.0705], ["H", "2i", 0.2963, 0.7636, 0.3832], ["H", "2i", 0.3659, 0.8407, 0.4926], ["H", "2i", 0.4534, 0.3248, 0.9035], ["H", "2i", 0.3778, 0.2767, 0.5366], ["O", "2i", 0.1299, 0.4493, 0.1171], ["O", "2i", 0.1454, 0.8359, 0.2713], ["O", "2i", 0.4037, 0.0889, 0.0604], ["N", "2i", 0.0237, 0.9344, 0.3083], ["N", "2i", 0.0603, 0.6711, 0.4854], ["N", "2i", 0.1053, 0.8775, 0.6567], ["N", "2i", 0.1006, 0.7157, 0.0628], ["N", "2i", 0.1776, 0.3339, 0.8787], ["N", "2i", 0.1399, 0.0621, 0.6106], ["N", "2i", 0.2175, 0.9486, 0.5917], ["N", "2i", 0.2549, 0.0139, 0.1232], ["N", "2i", 0.2406, 0.4363, 0.203], ["N", "2i", 0.2694, 0.5291, 0.2751], ["N", "2i", 0.3593, 0.7537, 0.4537], ["N", "2i", 0.382, 0.4832, 0.3519], ["N", "2i", 0.4257, 0.3643, 0.3324], ["N", "2i", 0.4509, 0.2117, 0.0966]], "relaxed_in": "r²SCAN+rVV10", "starting_structure": "a measured one from the Crystallography Open Database"}, "ground_state": {"method": "r²SCAN+rVV10", "program": "our DFT code", "energy_above_hull_meV_per_atom": 462, "magnetic_order": "none"}, "notes_on_the_results": {"notes": ["What a shell has below the lowest energy that is counted, as in the 2s bands of N, O and F, is left out, so its count can be short. That limit may run through a band here, so the marks and centres of C 2p may depend on it.", "The remaining notes are on the crystal's structure and ground state.", "Its volume ends 5% smaller than in the measured structure from which it began. The calculation leaves out thermal and zero-point expansion."]}, "run_times": {"this_property": ["Our DFT code, r²SCAN+rVV10 single point with density of states (62 atoms, 63 k-points, 384-point k-mesh for the density of states): 4.1 min on 16 vCPUs (Intel Xeon)."]}}